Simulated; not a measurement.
{"material": "amorphous SiO₂/largely crystalline HfO₂ with an oxide layer of 75% La and 25% P", "family": "dipole layers between amorphous silica and largely crystalline hafnia", "design": {"dopant": "La", "codopant": "P", "share": 25}, "added_cations_1e14_per_cm2": {"La": 5.44, "P": 1.81}, "method": "Learned potentials made this structure. NEP89 quenched the two films, and PET-MAD relaxed them, and then, with every mass set to 25 u, melted the middle of the stack at 5000 K, held it at 3200 K for 4.5 ps, cooled it to 1400 K in 9 ps and then to 100 K, and relaxed it. r²SCAN at 500 eV (PAW, Γ point, dipole correction) then relaxed it for up to 12 steps, towards 0.12 eV/Å. Atoms tagged 0 stayed where the potentials put them, and those tagged 2 moved as one body. The undoped stacks' and crystalline oxides' values were calculated beforehand in the DFT code, with the same PAW files. A threshold shift is the vacuum step of a blank, which is the same stack with a layer of HfO₂, less this stack's. In trials with P alone, no chain of bonds joined the silica to the hafnia in 3 of 16 cells. The shift of such a cell is that of two separate faces with the oxide between them, and not of a bonded gate stack.", "check_against_measurements": "This method missed its check: for six elements, differences between mean shifts were 0.32 V off, where 0.25 was allowed and predicting no change gives 0.44. That supports a large change's direction, and not its size. The other quantities are unchecked. No measured shift was compared for P.", "limits": "There is no silicon channel, gate metal or fixed charge, and the layer was put at the interface by hand. The potentials have no explicit long-range electrostatics. PET-MAD's energies favour large dipoles more than r²SCAN's do, so it probably exaggerates differences between layers. The slab's free faces can set its gap. The melt's height is fixed by an assumed volume for each oxide, which the added thickness mostly repeats.", "note": "This is one small glass. Its step scatters from glass to glass by 0.6 to 1.2 V, depending on the layer, so only the mean of many is a prediction. A state's shares are as the DFT code divides it among the atoms, and another division would give other shares.", "zero_of_the_shifts": "The blank only adds HfO₂ to HfO₂, which should shift nothing, yet its vacuum step lies 0.26 ± 0.05 V from that of the stack with no layer, for an unknown cause. So the zero of these shifts is unsure by about that much, and those from the blank were mostly more negative than the measured ones.", "threshold_shift_of_all_cells_V": {"mean": -0.515, "standard_error": 0.074, "cells": 128, "mean_from_the_stack_with_no_layer": -0.25}, "r2SCAN": {"vacuum_step_hafnia_less_silica_eV": -0.706, "slab_gap_eV": 4.39, "highest_filled_state_shares": {"Si": 0.02, "O": 0.94, "Hf": 0.0, "La": 0.03, "P": 0.0}, "lowest_empty_state_shares": {"Si": 0.01, "O": 0.4, "Hf": 0.44, "La": 0.15, "P": 0.0}, "threshold_shift_V": -1.126, "largest_force_left_eV_per_angstrom": 0.068, "dopants": {"La": {"effective_coordination_number": 5.38, "oxygen_bond_angstrom": 2.417, "share_of_its_oxygens_on_Si": 0.48, "share_of_its_oxygens_on_Hf": 0.48}, "P": {"effective_coordination_number": 3.95, "oxygen_bond_angstrom": 1.536, "share_of_its_oxygens_on_Si": 0.0, "share_of_its_oxygens_on_Hf": 0.75}}, "Si_O_Si_bridges": 43, "oxygens_on_one_Si": 11, "O_O_bonds": 0}, "structure_from_the_learned_potentials": {"cell_angstrom": [10.5, 10.5, 30.0], "elements": "Si O O O O Si O Si O O O O O O O O Si O O O O Si Si O Si Si Si Si O O O O O O O O O Si O O O Si Si O O O Si O Si Si Si Si O O Si O O O O O O O Si Si O O Si Si O Si O O Hf O O O Hf O O Hf O Hf Hf Hf O O O Hf Hf Hf O O O O O O O O O O O Hf O Hf Hf O O O Hf Hf O Hf O Hf O O O O O Hf Hf O O O O O Hf O O O O Hf Hf O Hf O O O O O O O Hf Hf La P O O O La La O O O O O O O P La La O La O O O", "tags": "1111100110011010000000000111011101111111110010011001101101101011000000012121111111212112121212121221222211211111112122222122211122122111222212221111111111111111111111", "positions_angstrom": [[2.558, 9.709, 11.175], [5.092, 6.906, 13.392], [9.887, 0.424, 12.046], [2.5, 8.09, 11.109], [4.05, 10.255, 10.662], [8.188, 0.898, 6.988], [1.486, 5.811, 5.339], [9.605, 1.728, 11.12], [0.278, 6.813, 11.87], [5.612, 6.841, 7.335], [10.018, 4.666, 8.598], [5.723, 3.069, 10.196], [10.322, 5.15, 13.562], [2.063, 1.444, 7.959], [8.818, 9.067, 10.564], [3.98, 1.221, 6.01], [5.26, 0.381, 6.581], [0.76, 6.857, 7.654], [5.217, 0.581, 8.181], [10.128, 4.132, 6.092], [8.543, 2.496, 7.314], [6.962, 6.324, 8.134], [1.515, 7.2, 6.248], [6.756, 0.891, 6.176], [4.861, 9.972, 9.289], [1.758, 6.624, 11.308], [6.654, 2.469, 11.448], [4.247, 5.646, 12.762], [9.312, 0.175, 6.013], [10.385, 1.616, 9.666], [8.398, 6.759, 13.56], [2.664, 5.89, 12.443], [3.102, 7.544, 6.462], [10.006, 8.673, 13.121], [2.87, 2.667, 16.044], [2.508, 10.258, 12.677], [6.282, 9.441, 9.944], [10.155, 3.584, 13.566], [1.58, 10.328, 10.097], [8.007, 1.804, 10.839], [6.658, 5.528, 9.497], [1.723, 3.645, 15.517], [1.259, 4.335, 6.052], [4.125, 8.691, 8.596], [1.644, 5.804, 9.899], [7.865, 5.227, 7.268], [2.407, 1.551, 6.328], [7.587, 9.672, 12.817], [10.017, 6.796, 13.366], [0.943, 5.465, 8.475], [9.067, 4.085, 7.347], [7.788, 9.155, 9.323], [4.642, 4.335, 13.634], [0.387, 9.993, 7.878], [9.016, 9.529, 12.145], [8.954, 3.316, 14.67], [1.448, 0.438, 5.632], [5.847, 1.555, 12.472], [1.069, 2.951, 14.168], [7.754, 7.709, 8.566], [4.795, 5.47, 11.213], [8.077, 10.421, 8.333], [6.022, 4.623, 10.651], [1.794, 6.632, 15.61], [0.643, 8.482, 5.695], [5.111, 9.277, 6.256], [0.287, 9.986, 6.254], [4.492, 8.036, 7.14], [2.027, 2.975, 5.595], [0.948, 0.635, 8.879], [1.867, 4.512, 7.555], [10.01, 2.983, 12.057], [8.432, 9.705, 23.123], [2.794, 7.873, 15.276], [4.551, 9.698, 24.609], [5.911, 2.741, 20.787], [9.849, 1.002, 20.501], [5.64, 1.947, 15.875], [5.99, 6.67, 16.466], [2.395, 6.253, 19.035], [5.912, 9.902, 20.333], [4.898, 8.047, 20.439], [0.597, 0.943, 24.22], [2.136, 9.525, 19.422], [7.317, 0.956, 22.84], [6.002, 6.368, 20.349], [1.108, 7.647, 19.782], [5.848, 0.951, 24.233], [6.982, 6.32, 18.224], [3.189, 6.189, 23.129], [8.578, 9.532, 20.917], [1.742, 9.691, 24.647], [6.363, 4.492, 18.844], [4.551, 6.192, 24.611], [3.487, 6.273, 20.938], [1.744, 6.188, 24.648], [0.6, 3.749, 16.702], [6.996, 6.204, 24.661], [1.746, 2.69, 24.647], [8.603, 2.776, 21.062], [4.601, 4.448, 22.646], [0.599, 7.941, 24.224], [4.597, 0.946, 22.648], [0.598, 4.441, 24.223], [9.11, 3.647, 16.709], [0.557, 9.918, 20.542], [4.554, 2.7, 24.602], [9.288, 9.69, 17.775], [7.348, 2.803, 19.395], [9.803, 7.918, 20.524], [9.061, 3.862, 18.804], [4.627, 1.073, 20.503], [7.656, 2.254, 17.209], [10.028, 4.285, 20.559], [9.844, 0.955, 22.636], [3.216, 0.711, 19.037], [9.848, 7.95, 22.64], [4.601, 7.94, 22.651], [9.801, 9.704, 24.594], [5.848, 4.451, 24.235], [8.434, 6.204, 23.129], [1.3, 9.662, 17.456], [7.319, 7.952, 22.843], [6.997, 2.702, 24.655], [6.994, 9.702, 24.652], [8.45, 7.624, 18.994], [4.876, 4.589, 20.458], [10.413, 0.508, 15.912], [2.07, 0.941, 22.832], [9.803, 6.199, 24.602], [0.613, 2.527, 20.558], [8.432, 2.705, 23.124], [3.187, 9.692, 23.13], [3.438, 9.646, 21.035], [7.528, 9.526, 19.008], [9.09, 6.102, 21.016], [9.846, 4.453, 22.64], [2.075, 7.94, 22.839], [7.319, 4.458, 22.845], [2.071, 4.44, 22.834], [3.433, 2.742, 20.915], [9.805, 2.701, 24.596], [5.85, 7.948, 24.238], [3.187, 2.692, 23.125], [2.151, 2.806, 18.705], [6.318, 1.425, 17.098], [7.003, 4.079, 11.909], [8.134, 0.946, 19.385], [6.576, 10.41, 17.157], [5.468, 9.288, 12.737], [6.884, 5.494, 14.52], [3.535, 8.084, 18.851], [2.236, 5.143, 15.14], [6.037, 8.169, 18.544], [8.179, 5.336, 16.698], [0.167, 1.183, 18.374], [1.077, 4.894, 19.556], [5.637, 1.772, 18.456], [10.488, 0.021, 17.351], [4.173, 1.961, 14.124], [4.73, 8.578, 16.479], [4.612, 10.088, 14.656], [1.218, 9.565, 14.5], [1.685, 6.539, 17.205], [0.461, 7.19, 14.773], [3.678, 4.667, 18.843]]}, "structure_after_r2SCAN": {"cell_angstrom": [10.5, 10.5, 30.0], "elements": "Si O O O O Si O Si O O O O O O O O Si O O O O Si Si O Si Si Si Si O O O O O O O O O Si O O O Si Si O O O Si O Si Si Si Si O O Si O O O O O O O Si Si O O Si Si O Si O O Hf O O O Hf O O Hf O Hf Hf Hf O O O Hf Hf Hf O O O O O O O O O O O Hf O Hf Hf O O O Hf Hf O Hf O Hf O O O O O Hf Hf O O O O O Hf O O O O Hf Hf O Hf O O O O O O O Hf Hf La P O O O La La O O O O O O O P La La O La O O O", "tags": "1111100110011010000000000111011101111111110010011001101101101011000000012121111111212112121212121221222211211111112122222122211122122111222212221111111111111111111111", "positions_angstrom": [[2.548, 9.753, 11.173], [5.114, 6.799, 13.121], [9.865, 0.473, 11.964], [2.487, 8.137, 11.141], [4.036, 10.261, 10.638], [8.188, 0.898, 6.988], [1.486, 5.811, 5.339], [9.545, 1.736, 11.0], [0.223, 6.863, 11.735], [5.612, 6.841, 7.335], [10.018, 4.666, 8.598], [5.709, 3.004, 9.974], [10.269, 5.166, 13.376], [2.063, 1.444, 7.959], [8.814, 9.068, 10.544], [3.98, 1.221, 6.01], [5.26, 0.381, 6.581], [0.76, 6.857, 7.654], [5.217, 0.581, 8.181], [10.128, 4.132, 6.092], [8.543, 2.496, 7.314], [6.962, 6.324, 8.134], [1.515, 7.2, 6.248], [6.756, 0.891, 6.176], [4.861, 9.972, 9.289], [1.726, 6.666, 11.262], [6.586, 2.397, 11.263], [4.179, 5.557, 12.6], [9.312, 0.175, 6.013], [10.354, 1.624, 9.574], [8.331, 6.766, 13.375], [2.602, 5.908, 12.39], [3.102, 7.544, 6.462], [9.977, 8.687, 13.042], [2.773, 2.554, 15.791], [2.472, 10.393, 12.632], [6.279, 9.431, 9.932], [10.075, 3.609, 13.358], [1.555, 10.339, 10.099], [7.954, 1.747, 10.69], [6.622, 5.544, 9.489], [1.657, 3.577, 15.281], [1.259, 4.335, 6.052], [4.125, 8.691, 8.596], [1.675, 5.83, 9.864], [7.865, 5.227, 7.268], [2.407, 1.551, 6.328], [7.591, 9.757, 12.796], [9.95, 6.813, 13.224], [0.943, 5.465, 8.475], [9.067, 4.085, 7.347], [7.789, 9.154, 9.311], [4.55, 4.258, 13.485], [0.387, 9.993, 7.878], [9.001, 9.582, 12.105], [8.856, 3.325, 14.428], [1.448, 0.438, 5.632], [5.751, 1.474, 12.244], [0.977, 2.938, 13.927], [7.754, 7.709, 8.566], [4.604, 5.28, 11.026], [8.077, 10.421, 8.333], [5.917, 4.541, 10.51], [1.749, 6.555, 15.407], [0.643, 8.482, 5.695], [5.111, 9.277, 6.256], [0.287, 9.986, 6.254], [4.492, 8.036, 7.14], [2.027, 2.975, 5.595], [0.948, 0.635, 8.879], [1.867, 4.512, 7.555], [9.911, 3.056, 11.839], [8.423, 9.636, 22.836], [2.778, 7.769, 15.07], [4.542, 9.629, 24.323], [5.885, 2.662, 20.523], [9.822, 0.942, 20.219], [5.586, 1.878, 15.627], [5.928, 6.574, 16.23], [2.361, 6.179, 18.792], [5.878, 9.84, 20.063], [4.874, 7.981, 20.167], [0.588, 0.874, 23.933], [2.106, 9.449, 19.15], [7.308, 0.887, 22.553], [5.965, 6.297, 20.08], [1.096, 7.582, 19.547], [5.84, 0.882, 23.947], [6.952, 6.248, 17.964], [3.18, 6.12, 22.842], [8.552, 9.463, 20.633], [1.734, 9.622, 24.361], [6.328, 4.421, 18.587], [4.543, 6.124, 24.324], [3.463, 6.202, 20.665], [1.735, 6.119, 24.361], [0.544, 3.691, 16.468], [6.988, 6.136, 24.375], [1.738, 2.621, 24.36], [8.573, 2.716, 20.78], [4.593, 4.379, 22.359], [0.591, 7.872, 23.938], [4.589, 0.877, 22.361], [0.59, 4.372, 23.937], [9.064, 3.596, 16.476], [0.522, 9.854, 20.246], [4.546, 2.631, 24.316], [9.27, 9.631, 17.528], [7.31, 2.736, 19.132], [9.773, 7.85, 20.236], [9.012, 3.816, 18.539], [4.606, 0.999, 20.214], [7.615, 2.193, 16.936], [9.998, 4.226, 20.279], [9.836, 0.886, 22.35], [3.189, 0.629, 18.755], [9.84, 7.881, 22.354], [4.593, 7.872, 22.364], [9.793, 9.636, 24.308], [5.839, 4.382, 23.949], [8.426, 6.135, 22.842], [1.263, 9.637, 17.166], [7.311, 7.884, 22.556], [6.988, 2.633, 24.369], [6.985, 9.633, 24.366], [8.427, 7.558, 18.706], [4.842, 4.509, 20.175], [10.341, 0.497, 15.67], [2.062, 0.872, 22.545], [9.794, 6.13, 24.315], [0.576, 2.469, 20.291], [8.424, 2.636, 22.838], [3.179, 9.623, 22.844], [3.403, 9.568, 20.751], [7.509, 9.464, 18.731], [9.055, 6.038, 20.734], [9.837, 4.384, 22.353], [2.066, 7.871, 22.552], [7.31, 4.389, 22.558], [2.062, 4.372, 22.547], [3.412, 2.677, 20.62], [9.796, 2.632, 24.31], [5.841, 7.879, 23.951], [3.178, 2.624, 22.839], [2.13, 2.738, 18.444], [6.286, 1.357, 16.833], [6.882, 3.999, 11.775], [8.099, 0.88, 19.113], [6.557, 10.346, 16.887], [5.519, 9.178, 12.609], [6.848, 5.393, 14.303], [3.506, 8.015, 18.571], [2.198, 5.07, 14.945], [6.019, 8.1, 18.298], [8.14, 5.281, 16.45], [0.121, 1.148, 18.115], [1.046, 4.818, 19.276], [5.599, 1.696, 18.191], [10.441, -0.007, 17.099], [4.077, 1.848, 13.892], [4.701, 8.507, 16.28], [4.579, 9.997, 14.467], [1.216, 9.509, 14.405], [1.605, 6.482, 16.993], [0.413, 7.148, 14.619], [3.65, 4.605, 18.558]]}, "run_times": ["melt and quench of 2 cells with the learned potential PET-MAD, 64 runs (166 atoms): 2,518 to 6,995 s each on 4 vCPUs (AMD EPYC, Intel Xeon).", "r²SCAN relaxation, 128 runs (166 atoms): 120 to 967 s each on 16 vCPUs (AMD EPYC, Intel Xeon).", "HSE06 single point, 4 runs (166 atoms): 465 to 1,938 s each on 16 vCPUs (AMD EPYC, Intel Xeon)."]}